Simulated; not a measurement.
{"property": "hyperfine couplings of a paramagnetic defect, as ESR and ENDOR would see them", "host": "4H-SiC", "formula": "SiC", "defect": "C on a site of Si next to an interstitial C", "symbol": "C_Si–C_i", "charge": 1, "spin_S": "1/2", "lies_on": "the quasi-cubic site of Si", "method": "Every coupling is calculated by DFT, and not measured, in the plane-wave PAW program VASP 6.6.1 (a patched build), with the tensors as in Szász, Hornos, Marsman and Gali (Phys. Rev. B 88, 075202). Each is under its method's name: the screened hybrid HSE06; DD-PBE0, an unscreened hybrid with a share of 1/ε∞ = 0.151 of exact exchange (with ε∞ from r²SCAN in our DFT code); the meta-GGA r²SCAN; or the GGA PBEsol. With less exact exchange a trapped carrier tends to spread further. The cell has 160 sites, on r²SCAN's lattice from our DFT code, with the Γ point alone, a cutoff of 400 eV and the PAW files C and Si_GW. The starting structure and the spin came from an earlier search over sites, shapes and spins, in r²SCAN and HSE06 in our DFT code. HSE06 relaxed it at that spin, aiming at forces under 0.05 eV/Å. Each method was then made self-consistent at that one structure and spin, from HSE06's orbitals. To show the one k-point's error, which is probably smaller in the hybrids, PBEsol was also run on a 2×2×2 Monkhorst–Pack mesh. The contact term includes VASP's perturbative term for the core's polarisation at C, which VASP finds with a GGA's potential in every method. It leaves out the frozen core's polarisation at Si. The calculation is scalar-relativistic, with no spin–orbit coupling, and so has no g shift and no orbital term. It has no vibrations either. Nuclear spins, moments and abundances are from EasySpin's table, after Stone (IAEA INDC(NDS)-0658 and 0650).", "lab_check": "For nuclei other than transition-metal guests' own, the method passed its check against 73 measured couplings of 45 centres: HSE06's median error in a coupling's size was 7%, with 65 within 30%. DD-PBE0's was 7%, r²SCAN's 10% and PBEsol's 19%. HSE06's median error in 16 measured quadrupole couplings' sizes was 8%, and 58 of 71 centres had the point group of their source's model. Signs weren't checked, and many of the measured values were read from abstracts or from others' tables. Another 8 measured centres have no finished calculation.", "known_error": "In tests in HSE06 on a few centres, the largest coupling of the atom with the most spin changed by up to 7% in a cell twice as large (5 centres, in SiC, AlN, Si₃N₄ and HfO₂), by up to 3% with a higher cutoff and finer grids (9 centres), and by under 1% when relaxed further (10). In the first two of those tests, weaker couplings changed by up to 11% and 6%. All of those were at the Γ point. For five more centres in smaller cells of InGaZnO₄, In₂O₃ and ZnO, three of them at a mean-value point, the higher cutoff and finer grids changed none by over 4%. In narrower gaps the spin reaches further, and the errors are larger: for Se⁺ in Si, in PBEsol, 512 sites on a mesh changed the nearest Si's coupling by about 20%, and a weaker one by over a factor of two. Each PAW file was tested on a few small radicals or free ions, against all-electron X2C in PySCF in the same functional, with the coupling's operator by our own code. Each isotope below has VASP's error in a for the worst test with s-like spin, and for the worst with pure p or d spin, whose a comes from polarisation alone, where there was such a test. Those errors are percentages of the all-electron HSE06 value, and a positive one lies on the side away from zero. With p or d spin, much of r²SCAN's and PBEsol's difference from HSE06 in a is this error in the core's treatment, so b and the atoms' spins compare the functionals more fairly. The field gradients weren't tested in that way. Quadrupole couplings of B, Zn, Ga, Ge and In may be somewhat off. Searching 61 defects again, with three times the random moves, found a lower state at 7 of their 183 stable charges (4%).", "definitions": "Couplings are for H = S·A·I, with the state's whole spin S, and include the sign of the isotope's magnetic moment. The isotropic part a is the contact term. The axial part b is half of the dipolar principal value of largest size, so an axial tensor has a + 2b along its axis and a − b across it. At g = 2, 28.0 MHz splits a line by 1 mT. Vzz is the electric field gradient's principal value of largest size, and η is |Vxx − Vyy|/|Vzz|. In the methods other than HSE06, b and Vzz are from the principal values whose axes lie nearest to HSE06's. An atom's spin is the net spin, in electrons, of all the space that is nearer to it than to any other atom, so a vacancy's is shared among its neighbours. The parts by angular momentum are those within its PAW sphere, which misses much of a diffuse orbital and can take in some of a neighbour's. Places are in Å from the defect's middle. They and the axes are in the Cartesian frame of the primitive cell below. A small v is a vacancy.", "structure_in_HSE06": {"in_words": "One C lies 0.73 Å from a 4-fold site of Si, with 3 C at 1.40 to 1.52 Å. One C lies 0.68 Å from a 4-fold site of Si, with 3 C at 1.40 to 1.47 Å. Those two atoms are 1.40 Å apart.", "atoms_as_element_x_y_z_spin": ["C -0.52 -0.30 -0.37 0.59", "C 0.52 0.30 0.37 0.00", "C 0.24 0.14 1.80 0.04", "C 1.57 0.91 -0.46 0.02", "C -1.52 0.77 -0.75 0.03", "C -0.09 -1.70 -0.75 0.03", "Si -3.08 -0.01 -0.07 0.03", "Si -1.55 -2.67 -0.07 0.03"]}, "spin_on_all_atoms_by_element": {"HSE06": {"C": 0.81, "Si": 0.19}, "DD-PBE0": {"C": 0.8, "Si": 0.2}, "r²SCAN": {"C": 0.81, "Si": 0.19}, "PBEsol": {"C": 0.77, "Si": 0.23}, "PBEsol on the mesh": {"C": 0.77, "Si": 0.23}}, "isotopes": {"¹³C": {"I": "1/2", "γ/2π_MHz/T": 10.708, "natural_abundance_percent": 1.07, "tests_on_radicals": {"with s-like spin": {"all_electron_a_in_HSE06_MHz": 288, "VASP's_error_percent": {"HSE06": 1, "r²SCAN": 9, "PBEsol": 5}}, "with pure p spin": {"all_electron_a_in_HSE06_MHz": 83.2, "VASP's_error_percent": {"HSE06": 5, "r²SCAN": 40, "PBEsol": 19}}, "VASP's_error_in_b_in_HSE06_percent": 3}}, "²⁹Si": {"I": "1/2", "γ/2π_MHz/T": -8.465, "natural_abundance_percent": 4.6832, "tests_on_radicals": {"with s-like spin": {"all_electron_a_in_HSE06_MHz": -416, "VASP's_error_percent": {"HSE06": 1, "r²SCAN": -5, "PBEsol": 2}}, "with pure p spin": {"all_electron_a_in_HSE06_MHz": -145, "VASP's_error_percent": {"HSE06": 3, "r²SCAN": -15, "PBEsol": 8}}, "VASP's_error_in_b_in_HSE06_percent": -1}}}, "about_the_shells": "No symmetry was imposed on the runs. The approximate point group has those of the crystal's operations that keep the nearby atoms within 0.07 Å (0.2 Å in a flexible network, if its bonds match), and the main spins and their couplings within 15%, in HSE06 or on a mesh if one was run. Spins and tensors are averaged over it, since the supercell and its k-point often have less symmetry than the defect. Where they split like nuclei by more than that, the group found is too low. A shell is the nuclei of one element that lie about as far from the defect's middle and whose principal values match within about 5% of the largest, by symmetry or by chance. Its values are their mean, and its place, neighbours and axis are those of one of them. Only the defect's own atoms, those with the most spin and the most strongly coupled are given, and none that lies nearly as close to the defect's image in the next cell. The values are for one frozen structure, whose spin can be gathered on fewer atoms than ESR finds. A real centre that hops or tunnels between like distortions shows their average, and one on another of the host's sites may differ.", "approximate_point_group": "Cs", "shells": [{"nucleus": "¹³C", "count": 1, "role": "the defect's own and the one with the most spin in HSE06", "place_Å": "-0.52 -0.30 -0.37", "neighbours": "3 C at 1.40 to 1.52 Å", "spin_on_each_atom": {"HSE06": 0.594, "DD-PBE0": 0.57, "r²SCAN": 0.604, "PBEsol": 0.5, "PBEsol on the mesh": 0.499}, "spin_in_its_sphere_in_HSE06": {"s": 0.027, "p": 0.347}, "isotropic_a_MHz": {"HSE06": 110, "DD-PBE0": 97.6, "r²SCAN": 163, "PBEsol": 72.0, "PBEsol on the mesh": 72.8}, "core's_part_of_a_in_HSE06_MHz": -76.0, "axial_b_MHz": {"HSE06": 64.0, "DD-PBE0": 62.0, "r²SCAN": 67.5, "PBEsol": 54.1, "PBEsol on the mesh": 54.1}, "principal_values_in_HSE06_MHz": [238, 47.2, 45.4], "axis_of_b_in_HSE06": "-0.49 -0.28 0.83"}, {"nucleus": "¹³C", "count": 1, "role": "the defect's own", "place_Å": "0.52 0.30 0.37", "from_the_nearest_atom_with_the_most_spin_Å": 1.4, "neighbours": "3 C at 1.40 to 1.47 Å", "spin_on_each_atom": {"HSE06": -0.004, "DD-PBE0": -0.002, "r²SCAN": -0.008, "PBEsol": 0.001, "PBEsol on the mesh": 0.003}, "spin_in_its_sphere_in_HSE06": {"s": -0.003, "p": -0.013}, "isotropic_a_MHz": {"HSE06": -22.1, "DD-PBE0": -19.7, "r²SCAN": -20.6, "PBEsol": -15.5, "PBEsol on the mesh": -15.7}, "core's_part_of_a_in_HSE06_MHz": 2.39, "axial_b_MHz": {"HSE06": -1.43, "DD-PBE0": -1.46, "r²SCAN": -1.55, "PBEsol": -1.42, "PBEsol on the mesh": -1.22}, "principal_values_in_HSE06_MHz": [-25.0, -21.2, -20.2], "axis_of_b_in_HSE06": "-0.50 0.87 0.00"}, {"nucleus": "²⁹Si", "count": 2, "place_Å": "0.02 -1.76 -2.64", "from_the_nearest_atom_with_the_most_spin_Å": 2.75, "neighbours": "4 C at 1.87 to 1.89 Å", "spin_on_each_atom": {"HSE06": 0.028, "DD-PBE0": 0.029, "r²SCAN": 0.029, "PBEsol": 0.029, "PBEsol on the mesh": 0.028}, "spin_in_its_sphere_in_HSE06": {"s": 0.006, "p": 0.013, "d": 0.003}, "isotropic_a_MHz": {"HSE06": -58.4, "DD-PBE0": -57.3, "r²SCAN": -61.8, "PBEsol": -53.9, "PBEsol on the mesh": -51.6}, "axial_b_MHz": {"HSE06": -4.95, "DD-PBE0": -4.91, "r²SCAN": -4.9, "PBEsol": -4.72, "PBEsol on the mesh": -4.57}, "principal_values_in_HSE06_MHz": [-68.3, -53.7, -53.1], "axis_of_b_in_HSE06": "0.09 0.04 1.00"}, {"nucleus": "¹³C", "count": 1, "place_Å": "0.24 0.14 1.80", "from_the_nearest_atom_with_the_most_spin_Å": 2.34, "neighbours": "1 C at 1.47 Å and 3 Si at 1.90 to 2.02 Å", "spin_on_each_atom": {"HSE06": 0.042, "DD-PBE0": 0.042, "r²SCAN": 0.043, "PBEsol": 0.043, "PBEsol on the mesh": 0.043}, "spin_in_its_sphere_in_HSE06": {"s": 0.007, "p": 0.02}, "isotropic_a_MHz": {"HSE06": 51.4, "DD-PBE0": 51.1, "r²SCAN": 55.2, "PBEsol": 51.1, "PBEsol on the mesh": 55.6}, "core's_part_of_a_in_HSE06_MHz": -3.01, "axial_b_MHz": {"HSE06": 4.02, "DD-PBE0": 3.99, "r²SCAN": 4.08, "PBEsol": 3.89, "PBEsol on the mesh": 3.79}, "principal_values_in_HSE06_MHz": [59.5, 47.8, 47.1], "axis_of_b_in_HSE06": "0.52 0.30 0.80"}, {"nucleus": "²⁹Si", "count": 2, "place_Å": "-1.55 -2.67 -0.07", "from_the_nearest_atom_with_the_most_spin_Å": 2.6, "neighbours": "4 C at 1.86 to 1.89 Å", "spin_on_each_atom": {"HSE06": 0.027, "DD-PBE0": 0.028, "r²SCAN": 0.026, "PBEsol": 0.029, "PBEsol on the mesh": 0.029}, "spin_in_its_sphere_in_HSE06": {"s": 0.005, "p": 0.006, "d": 0.005}, "isotropic_a_MHz": {"HSE06": -53.1, "DD-PBE0": -52.2, "r²SCAN": -55.7, "PBEsol": -49.7, "PBEsol on the mesh": -50.3}, "axial_b_MHz": {"HSE06": -2.92, "DD-PBE0": -2.86, "r²SCAN": -2.95, "PBEsol": -2.62, "PBEsol on the mesh": -2.75}, "principal_values_in_HSE06_MHz": [-59.0, -50.5, -49.9], "axis_of_b_in_HSE06": "0.90 0.24 -0.36"}, {"nucleus": "¹³C", "count": 1, "place_Å": "1.57 0.90 -0.46", "from_the_nearest_atom_with_the_most_spin_Å": 2.41, "neighbours": "1 C at 1.47 Å and 3 Si at 1.92 to 2.04 Å", "spin_on_each_atom": {"HSE06": 0.022, "DD-PBE0": 0.021, "r²SCAN": 0.023, "PBEsol": 0.02, "PBEsol on the mesh": 0.019}, "spin_in_its_sphere_in_HSE06": {"s": 0.005, "p": 0.011}, "isotropic_a_MHz": {"HSE06": 32.4, "DD-PBE0": 31.9, "r²SCAN": 35.0, "PBEsol": 30.9, "PBEsol on the mesh": 31.2}, "core's_part_of_a_in_HSE06_MHz": -1.59, "axial_b_MHz": {"HSE06": 2.56, "DD-PBE0": 2.48, "r²SCAN": 2.59, "PBEsol": 2.2, "PBEsol on the mesh": 2.09}, "principal_values_in_HSE06_MHz": [37.5, 29.9, 29.7], "axis_of_b_in_HSE06": "0.86 0.49 -0.14"}, {"nucleus": "¹³C", "count": 2, "place_Å": "-0.09 -1.70 -0.75", "from_the_nearest_atom_with_the_most_spin_Å": 1.52, "neighbours": "1 C at 1.52 Å and 3 Si at 1.88 to 1.98 Å", "spin_on_each_atom": {"HSE06": 0.03, "DD-PBE0": 0.033, "r²SCAN": 0.024, "PBEsol": 0.041, "PBEsol on the mesh": 0.039}, "spin_in_its_sphere_in_HSE06": {"s": -0.002}, "isotropic_a_MHz": {"HSE06": -14.9, "DD-PBE0": -13.2, "r²SCAN": -12.5, "PBEsol": -9.15, "PBEsol on the mesh": -9.32}, "core's_part_of_a_in_HSE06_MHz": -0.69, "axial_b_MHz": {"HSE06": 3.54, "DD-PBE0": 3.61, "r²SCAN": 3.37, "PBEsol": 3.8, "PBEsol on the mesh": 3.55}, "principal_values_in_HSE06_MHz": [-19.3, -17.6, -7.83], "axis_of_b_in_HSE06": "-0.61 -0.01 0.79"}, {"nucleus": "¹³C", "count": 2, "place_Å": "1.59 -2.64 -3.20", "from_the_nearest_atom_with_the_most_spin_Å": 4.24, "neighbours": "4 Si at 1.88 to 1.89 Å", "spin_on_each_atom": {"HSE06": 0.014, "DD-PBE0": 0.014, "r²SCAN": 0.014, "PBEsol": 0.016, "PBEsol on the mesh": 0.015}, "spin_in_its_sphere_in_HSE06": {"s": 0.002, "p": 0.007}, "isotropic_a_MHz": {"HSE06": 10.4, "DD-PBE0": 10.5, "r²SCAN": 11.8, "PBEsol": 10.9, "PBEsol on the mesh": 10.4}, "core's_part_of_a_in_HSE06_MHz": -1.14, "axial_b_MHz": {"HSE06": 1.37, "DD-PBE0": 1.41, "r²SCAN": 1.41, "PBEsol": 1.52, "PBEsol on the mesh": 1.44}, "principal_values_in_HSE06_MHz": [13.2, 9.07, 9.06], "axis_of_b_in_HSE06": "-0.62 0.39 0.68"}], "agreement_between_methods": {"about": "Each is against HSE06. The overlap is 1 − Σ|s − s′|/Σ(|s| + |s′|) over all atoms, and is 1 where their spins are the same. The counts and the mean are over the shells above that have a principal value of 5 MHz or more in HSE06, and the mean is of the changes' sizes, in the principal value whose axis lies nearest to that of HSE06's largest.", "DD-PBE0": {"overlap_of_the_atoms'_spins": 0.98, "shells_with_the_same_sign_of_a": "8 of 8", "same_strongest_shell": true, "mean_change_in_the_largest_principal_value_percent": 4}, "r²SCAN": {"overlap_of_the_atoms'_spins": 0.98, "shells_with_the_same_sign_of_a": "8 of 8", "same_strongest_shell": true, "mean_change_in_the_largest_principal_value_percent": 10}, "PBEsol": {"overlap_of_the_atoms'_spins": 0.9, "shells_with_the_same_sign_of_a": "8 of 8", "same_strongest_shell": true, "mean_change_in_the_largest_principal_value_percent": 13}}, "host_crystal": {"space_group": "P6_3mc", "primitive_cell_Å": ["3.0779 0.0000 0.0000", "-1.5390 2.6655 0.0000", "0.0000 0.0000 10.0772"], "supercell_matrix": [[0, 4, 0], [2, -1, -1], [-5, -2, 0]], "nearest_image_Å": 12.3}, "run_times": ["a rough start in PBEsol or PBEsol+U, an HSE06 relaxation, and the couplings in HSE06 and then in the three other methods, and in PBEsol on a mesh, in VASP (161 atoms): 2,932 s on 16 vCPUs (Intel Xeon)."]}